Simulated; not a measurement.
{"conductor": "Ru (hcp)", "boundary": "(11-24)[1-100] symmetric tilt boundary", "disorientation_deg": 76, "guest": "O", "series": ["The resistance that guests add to the (11-24)[1-100] symmetric tilt boundary of Ru (hcp)", "The resistance that O adds to conductors' grain boundaries"], "method": "Landauer transmission at zero bias between two semi-infinite perfect crystals, from plane-wave PAW DFT in our DFT code, in r²SCAN, PBEsol and LAK (the meta-GGA of Lebeda, Aschebrock and Kümmel), all on one structure. The junction's potential comes from a slab of 119 atoms, with about 15 Å or more of each crystal, k-points that span 38 Å or more, a Gaussian smearing of 0.1 eV and no search for lower electronic states. Each crystal's potential comes from a bulk run of its own. The plane waves fade out smoothly around 540 eV in r²SCAN, 510 eV in PBEsol and 570 eV in LAK. The conductance per area, G, is averaged over the electrons' energies at 300 K, with the atoms at rest, and is summed over 614 inequivalent k-points in r²SCAN, which the program refined. With G₁ and G₂ the perfect crystals' ballistic conductances, the specific resistance is 1/G − (1/G₁ + 1/G₂)/2, a formula that takes the arriving electrons' directions to be randomised. 1 fΩ m² is 10⁻¹⁵ Ω m². Those sizes and methods are of the cell with 3.1 guests per nm². The clean boundary has the same cutoffs, in its own repeat.", "structure_found_by": "The clean boundary is flat, ordered and at 0 K. 1,062 trials on interatomic potentials, ranked by the learned potential PET-MAD, proposed its forms. r²SCAN relaxed the best in a periodic bicrystal, whose boundaries are about 13 Å apart, and this is the lowest that ended soundly, or the simplest that ties with it. It was then set between two perfect crystals at r²SCAN's lattice, which were held at the offset of that bicrystal's grains, and r²SCAN relaxed the 20 Å between them again, in a slab with about 7 Å or more of each. At 1.55 guests per nm², a learned potential proposed the guest's sites, r²SCAN relaxed 18 of them, and the lowest sound one was taken. Each denser cell starts from that site in a smaller repeat, with no new search, so it needn't be the lowest form at its coverage, and whether it would form wasn't calculated. Every cell was relaxed as a bicrystal with guests at one of its two boundaries, whose grains could part and slide, and then between perfect crystals as the clean one was. The guests are an ordered array, and not a random one. The dilute guest had no moment over 0.1 μB, so no cell has spin.", "tests": "On 15 ordered grain boundaries in 11 conductors, 25 Å of each crystal in the slab changed the resistance by at most 0.5%. Relaxing a region about 10 Å thicker around each of those boundaries changed its resistance by at most 2%. As a second code, SIESTA with TBtrans repeated 200 of our smaller ordered boundaries in PBEsol, on the same structures and by the same formula. Of those, 95 had a guest, and 183 were drawn at random. It gave no result on 2 more. Our DFT code's whole resistance differed from SIESTA's by a median 1.3%, and by at most 20%. In seven null tests, in which the guest was the host's own atom in a shaken supercell, the resistance came within 1.5% of the clean boundary's, and our margin for a real change is twice that. Without the refined run, what the guests add in the main method moved by a median 0.2% of the clean boundary's resistance, and by at most 3%, in 51 cells of 19 cases. A null test at copper's coherent twin was then 3.6% off, so without that run the margin is 7% at a boundary that reflects under a tenth.", "lab_check": "We found no usable measurement of what a known amount of an impurity adds to a boundary's resistance. On elemental metals' clean boundaries this method missed its lab check, as in earlier studies, since real polycrystals resisted up to several times as much.", "the_dilute_site": {"about": "In r²SCAN, PBEsol and RPBE, on r²SCAN's structures, scaled to each method's lattice, at a fixed length and at 0 K. A negative energy favours the boundary over the guest's lowest site in the bulk. In 20 tests, twice the area moved such an energy by about 0.04 eV on average (3 to 6% of the mean size), and by 0.2 eV at most. The lab check above isn't of these energies.", "sort": "an added atom", "distance_from_the_boundary's_plane_A": 0.0, "segregation_energy_eV": {"r²SCAN": -1.96, "PBEsol": -2.09, "RPBE": -1.83}}, "by_coverage": [{"guests_per_nm2": 1.55, "guests'_spacing_along_their_rows_and_between_those_A": [8.3, 7.7], "doubts": ["Some of these results are doubtful; see the notes after them."], "results": {"r²SCAN": {"specific_resistance_fOhm_m2": 0.662, "conductance_per_fOhm_m2": 0.8137, "perfect_crystal's_ballistic_conductance_per_fOhm_m2": 1.77, "percent_of_channels_reflected": 53.9, "program's_estimate_of_the_k_sum's_error_in_the_conductance_percent": 1.0}, "PBEsol": {"specific_resistance_fOhm_m2": 0.662, "conductance_per_fOhm_m2": 0.8121, "perfect_crystal's_ballistic_conductance_per_fOhm_m2": 1.76, "percent_of_channels_reflected": 53.8, "program's_estimate_of_the_k_sum's_error_in_the_conductance_percent": 0.9}, "LAK": {"specific_resistance_fOhm_m2": 0.671, "conductance_per_fOhm_m2": 0.8092, "perfect_crystal's_ballistic_conductance_per_fOhm_m2": 1.77, "percent_of_channels_reflected": 54.3, "program's_estimate_of_the_k_sum's_error_in_the_conductance_percent": 1.0}}, "clean_boundary's_specific_resistance_fOhm_m2": {"r²SCAN": 0.743, "PBEsol": 0.741, "LAK": 0.749}, "added_resistance_fOhm_m2": {"r²SCAN": -0.08, "PBEsol": -0.079, "LAK": -0.078}, "added_as_percent_of_the_clean": {"r²SCAN": -11, "PBEsol": -11, "LAK": -10}, "agreement": "All 3 methods with a value have it lower the resistance, by 10% to 11%.", "in_r²SCAN": {"guest's_neighbours_within_1.25_times_its_shortest_bonds_A": {"Ru": [1.95, 2.08, 2.08, 2.15, 2.15]}, "widening_over_the_clean_boundary_A": 0.08, "grains'_slide_from_the_start_A": 0.0, "largest_change_in_a_distance_under_3.5_A_from_the_start_A": 0.01, "guest's_Bader_charge_e": -0.99}, "notes_on_the_results": {"doubts": ["In r²SCAN and PBEsol and LAK this cell or the clean one lacks the second, refined self-consistent run, so their difference is less sure.", "In the transmission's longer slab r²SCAN leaves a force of 0.18 eV/Å on a relaxed atom."]}}, {"guests_per_nm2": 3.1, "guests'_spacing_along_their_rows_and_between_those_A": [4.7, 6.9], "doubts": ["Some of these results are doubtful; see the notes after them."], "results": {"r²SCAN": {"specific_resistance_fOhm_m2": 0.602, "conductance_per_fOhm_m2": 0.8551, "perfect_crystal's_ballistic_conductance_per_fOhm_m2": 1.76, "percent_of_channels_reflected": 51.4, "program's_estimate_of_the_k_sum's_error_in_the_conductance_percent": 0.9}, "PBEsol": {"specific_resistance_fOhm_m2": 0.601, "conductance_per_fOhm_m2": 0.8533, "perfect_crystal's_ballistic_conductance_per_fOhm_m2": 1.75, "percent_of_channels_reflected": 51.3, "program's_estimate_of_the_k_sum's_error_in_the_conductance_percent": 0.8}, "LAK": {"specific_resistance_fOhm_m2": 0.61, "conductance_per_fOhm_m2": 0.8503, "perfect_crystal's_ballistic_conductance_per_fOhm_m2": 1.77, "percent_of_channels_reflected": 51.9, "program's_estimate_of_the_k_sum's_error_in_the_conductance_percent": 0.9}}, "clean_boundary's_specific_resistance_fOhm_m2": {"r²SCAN": 0.743, "PBEsol": 0.741, "LAK": 0.749}, "added_resistance_fOhm_m2": {"r²SCAN": -0.141, "PBEsol": -0.14, "LAK": -0.139}, "added_as_percent_of_the_clean": {"r²SCAN": -19, "PBEsol": -19, "LAK": -19}, "agreement": "All 3 methods with a value have it lower the resistance, by 19%.", "in_r²SCAN": {"guest's_neighbours_within_1.25_times_its_shortest_bonds_A": {"Ru": [1.95, 2.1, 2.1, 2.16, 2.16]}, "widening_over_the_clean_boundary_A": 0.15, "grains'_slide_from_the_start_A": 0.01, "largest_change_in_a_distance_under_3.5_A_from_the_start_A": 0.09, "guest's_Bader_charge_e": -0.98}, "notes_on_the_results": {"doubts": ["In r²SCAN and PBEsol and LAK this cell or the clean one lacks the second, refined self-consistent run, so their difference is less sure.", "In the transmission's longer slab r²SCAN leaves a force of 0.18 eV/Å on a relaxed atom."]}}], "the_boundary": {"about": "In r²SCAN, for the clean boundary in the periodic bicrystal. A bond joins atoms within 3.24 Å. An atom is disturbed if its neighbours lie, as a root mean square, over a tenth of the shortest bond from their places in either grain.", "lattice_constants_A": [2.704, 2.704, 4.262], "energy_J_m2": 1.985, "excess_volume_A3_per_A2": 0.33, "repeat's_area_A2": 32.3, "the_boundary's_plane_is": "a mirror", "disturbed_atoms_per_nm2": 31.0, "net_bonds_missing_per_nm2": 18.6, "shortest_distances_A": {"bicrystal": {"Ru–Ru": 2.32}, "bulk": {"Ru–Ru": 2.64}}}, "structure_at_3.1_guests_per_nm2": {"guest's_place_among_the_atoms_between_counted_from_0": 23, "repeat_in_the_plane_A": [[4.6836, 0.0, 0.0], [0.0, 6.8859, 0.0]], "lower_crystal": {"fills_the_heights_below_A": 3.092, "vectors_A": [[4.6836, 0.0, 0.0], [0.0, 6.8859, 0.0], [-2.3418, 1.0619, 0.8369]], "atoms_A": [["Ru", 2.733, 7.016, 5.184], ["Ru", 4.295, 5.697, 6.858]]}, "atoms_between_A": [["Ru", 4.292, 1.433, 3.52], ["Ru", 2.734, 4.876, 3.521], ["Ru", 1.952, 2.503, 4.345], ["Ru", 0.391, 5.943, 4.35], ["Ru", 4.295, 3.568, 5.185], ["Ru", 2.732, 0.124, 5.184], ["Ru", 1.952, 4.625, 6.015], ["Ru", 0.391, 1.185, 6.021], ["Ru", 4.294, 5.685, 6.86], ["Ru", 2.733, 2.24, 6.865], ["Ru", 0.39, 3.304, 7.685], ["Ru", 1.96, 6.757, 7.693], ["Ru", 2.734, 4.376, 8.52], ["Ru", 4.297, 0.915, 8.553], ["Ru", 1.911, 1.97, 9.341], ["Ru", 0.417, 5.431, 9.349], ["Ru", 4.32, 3.057, 10.205], ["Ru", 2.701, 6.483, 10.271], ["Ru", 0.431, 0.635, 11.067], ["Ru", 1.936, 4.147, 11.078], ["Ru", 2.703, 1.761, 11.751], ["Ru", 4.278, 5.131, 11.76], ["Ru", 0.531, 2.946, 12.959], ["O", 4.396, 1.182, 12.96], ["Ru", 1.951, 6.055, 12.961], ["Ru", 4.277, 5.13, 14.16], ["Ru", 2.702, 1.759, 14.168], ["Ru", 1.935, 4.145, 14.842], ["Ru", 0.43, 0.633, 14.852], ["Ru", 2.7, 6.481, 15.648], ["Ru", 4.32, 3.055, 15.715], ["Ru", 0.416, 5.43, 16.57], ["Ru", 1.91, 1.969, 16.579], ["Ru", 4.297, 0.913, 17.367], ["Ru", 2.733, 4.374, 17.399], ["Ru", 1.959, 6.755, 18.226], ["Ru", 0.389, 3.302, 18.235], ["Ru", 2.732, 2.238, 19.055], ["Ru", 4.293, 5.683, 19.059], ["Ru", 0.39, 1.182, 19.898], ["Ru", 1.951, 4.622, 19.905], ["Ru", 2.731, 0.122, 20.735], ["Ru", 4.294, 3.565, 20.735], ["Ru", 0.39, 5.941, 21.569], ["Ru", 1.951, 2.5, 21.575], ["Ru", 2.734, 4.873, 22.399], ["Ru", 4.291, 1.43, 22.399]], "upper_crystal": {"fills_the_heights_above_A": 22.828, "vectors_A": [[-4.6836, 0.0, 0.0], [0.0, -6.8859, 0.0], [2.3418, -1.0619, 0.8369]], "atoms_A": [["Ru", 4.294, 5.693, 19.061], ["Ru", 2.732, 7.013, 20.735]]}}, "run_times": ["r²SCAN relaxation between two leads, in our DFT code (78 atoms): 11 s on one H200.", "r²SCAN relaxation of a bicrystal and its third vector, in our DFT code, 2 runs (120 to 121 atoms): 47 to 589 s each on 32 vCPUs (AMD EPYC, AMD EPYC 9755).", "r²SCAN relaxation between two leads, in our DFT code, 2 runs (79 to 157 atoms): 259 to 764 s each on 32 vCPUs (AMD EPYC 9755).", "r²SCAN transmission in our DFT code, 3 runs (118 to 237 atoms): 66 to 321 s each on one H100.", "PBEsol transmission in our DFT code, 3 runs (118 to 237 atoms): 69 to 291 s each on one H100.", "LAK transmission in our DFT code, 2 runs (119 to 237 atoms): 128 to 364 s each on one H100.", "LAK transmission in our DFT code (118 atoms): 1,221 s on 32 vCPUs (Intel Xeon).", "r²SCAN relaxation of a bicrystal and its third vector, in our DFT code, 2 runs (60 to 61 atoms): 60 to 237 s each on 16 vCPUs (Intel Xeon, Intel Xeon 6975P-C)."]}